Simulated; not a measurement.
{"molecule": "PtO", "what": "How platinum monoxide ionises, takes up an electron and breaks into ions, in the gas", "formula": "OPt", "about": "Each species is calculated as one molecule in vacuum, in its lowest form found. Molecules are chosen to fill series, and some have never been made.", "series": ["The ions of MO, in the gas", "The ions of PtOₙ, in the gas", "The ions of PtOFₙ, in the gas", "The ions of PtOClₙ, in the gas", "The ions of PtOBrₙ, in the gas", "The ions of PtO(OH)ₙ, in the gas", "Ions by the loss of O from MO, in the gas", "Ions by the loss of O from PtOₙ, in the gas", "Ions by the loss of O from PtOFₙ, in the gas", "Ions by the loss of O from PtOClₙ, in the gas", "Ions by the loss of O from PtOBrₙ, in the gas", "Ions by the loss of O from PtO(OH)ₙ, in the gas"], "method": {"program": "PySCF 2.15.1, with density fitting. Our own code converges most of its orbitals, by direct minimisation, moves the atoms, and does some of its sums in a faster order.", "structures": "Relaxed in ωB97X-D3(BJ) and def2-TZVP (def2-SVP on C and H past 12 atoms), with core potentials beyond Kr, and with diffuse s and p functions for an anion. Differences of its forces gave the harmonic vibrations. Hirshfeld's charges and spins rest on spherical, spin-restricted Hartree–Fock atoms in their ground configurations, with fractional fillings.", "search": "A neutral's shapes, conformers and spins were searched with the learned potential OrbMol-v2, and then with DFT. Each ion was relaxed in its likely spins, first in def2-SVP, from the neutral's structure, from forms that the potential proposed and, with up to 8 atoms, from stretched and bent ones. It's the lowest form that any start reached, even if its bonds changed. Other isomers weren't searched for, and may lie lower.", "energies": "Differences of single points on those structures, with all electrons and scalar relativity (X2C), in x2c-TZVPPall with diffuse s, p and d functions (on H, x2c-TZVPall with a diffuse s). Each electronic state is the lowest found in ωB97X-D3(BJ), and the other methods start from it. Open shells are unrestricted, and so is a singlet where that was found to lower it. The main method is ωB97M-V, whose VV10 term is added after convergence, and B2GP-PLYP is a double hybrid. Each species has the spin that is lowest in ωB97M-V, unless all three other functionals put another lower. PBE0, and r²SCAN more so, tend to spread a hole or an extra electron too widely, which makes such ions too stable. An anion counts only if it holds its electron, in ωB97M-V and at its own structure, since the energy of one that doesn't depends on the basis.", "CCSD(T)": "On BHandHLYP's determinant of the same state, in x2c-QZVPPall with diffuse s to f functions (on H, x2c-TZVPPall with diffuse s and p). The empty orbitals are cut to the natural ones with fillings over about 10⁻⁴, and MP2 adds the rest. The valence is correlated, with the outer core of groups 1 to 12 and the filled d shell of groups 13 and 14. It isn't extrapolated to a complete basis.", "shared_terms": "Every method's value includes the same spin–orbit shift, from two-component X2C with Boettger's screening, in a split-valence basis, with 30% exact and 70% non-collinear Slater exchange, whose spin part is scaled where a transition metal's spin would otherwise change. In tests that scaling itself lowered a state by up to 0.14 eV (2% of an ionisation energy), and which states had it isn't recorded. The shift can also miss much of a degenerate level's lowering, which matters most in small radicals of heavy metals. Adiabatic values and thresholds are for 0 K, with the same unscaled zero-point energies. Vertical ones have none. An affinity is positive where the anion lies below the neutral."}, "checks_against_measurements": ["On 24 measured vertical ionisation energies of transition metals' compounds (d⁰ and d¹⁰ halides and oxides, metallocenes and two carbonyls), ωB97M-V is off by a mean of 0.22 eV (2.3%), which passes the limit of 5% that was set beforehand, as do its trends. It had no case like this one, so this counts as unchecked.", "On 23 measured adiabatic ionisation energies of transition metals' compounds (small oxides, carbonyls, Cp compounds and three monofluorides), ωB97M-V is off by a mean of 0.22 eV (2.9%), which passes the limit of 5% that was set beforehand, as do its trends. Its mean signed error is -1.8%, and its largest is 0.68 eV. Its differences between related molecules are 16% off, and 37 of the 38 that are clearly not zero have the right sign. The other methods' mean errors are PBE0-D3(BJ) 2.4% on 23, r²SCAN-D4 2.7% on 23, B2GP-PLYP-D3(BJ) 7.1% on 23, CCSD(T) 1.7% on 14.", "On 36 measured adiabatic electron affinities of transition metals' compounds (mostly oxides and carbonyls, with only two halides), ωB97M-V is off by a mean of 0.20 eV (9.8%), which passes the limit of 12% that was set beforehand, as do its trends. It had no case like this one, so this counts as unchecked.", "On 14 measured vertical detachment energies (two thirds of them of metal halides' closed-shell anions), ωB97M-V is off by a mean of 0.13 eV (2.7%), but that is too few to judge. It gave no value for 1 more. Its mean signed error is -2.0%, and its largest is 0.22 eV. Its differences between related molecules are 17% off, and 5 of the 5 that are clearly not zero have the right sign. The other methods' mean errors are PBE0-D3(BJ) 11.1% on 14, r²SCAN-D4 15.0% on 14, B2GP-PLYP-D3(BJ) 5.4% on 14, CCSD(T) 1.2% on 14.", "On 16 measured thresholds of dissociative ionisation (of halomethanes, three hydrides and three carbonyls), ωB97M-V is off by a mean of 0.25 eV (2.1%), which passes the limit of 3% that was set beforehand, as do its trends. It had no case like this one, so this counts as unchecked.", "Vertical affinities and the other thresholds have no check of their own."], "check_of_the_search": "120 of these molecules, of up to 25 atoms, were drawn at random and calculated again from other starts, with twice the search. Of 63 main-group ones, 59 kept their ionisation energies and adiabatic affinity within 0.05 eV (about 0.5% of an ionisation energy), and in 1 a value changed by over 0.2 eV or only one search found the ion. Of 57 with a transition metal, 54 kept their ionisation energies and adiabatic affinity within 0.05 eV (about 0.5% of an ionisation energy), and in none a value changed by over 0.2 eV or only one search found the ion.", "check_in_a_second_code": "Psi4 1.11 repeated ωB97M-V's single points for 56 small molecules drawn at random, from its own first guess and with no search for the electronic state. Of 99 adiabatic ionisation energies and affinities, 88 agree within 0.02 eV (about 0.2% of an ionisation energy, or 1% of an affinity), and 9 differ by over 0.1 eV. In 8 of those Psi4's total energies are the higher, as they would be if it stopped in a higher state. The median difference is 0.3 meV. ", "doubts": ["Some of these results are doubtful; see the notes after them."], "ionisation": {"vertical_ionisation_energy": {"eV": {"ωB97M-V": 9.63, "PBE0-D3(BJ)": 9.79, "r²SCAN-D4": 10.06, "B2GP-PLYP-D3(BJ)": 10.11, "CCSD(T)": 9.93}, "agreement": "They agree on its sign, and span 0.48 eV (5% of ωB97M-V's).", "of_which_eV": {"spin–orbit": 0.06}}, "adiabatic_ionisation_energy": {"eV": {"ωB97M-V": 9.63, "PBE0-D3(BJ)": 9.79, "r²SCAN-D4": 10.06, "B2GP-PLYP-D3(BJ)": 10.12, "CCSD(T)": 9.93}, "agreement": "They agree on its sign, and span 0.49 eV (5% of ωB97M-V's).", "of_which_eV": {"zero-point": 0.0, "spin–orbit": 0.06}}, "the_ion's_relaxation_from_the_neutral's_structure_in_ωB97M-V_eV": 0.0, "the_orbital_that_is_emptied_in_ωB97M-V": {"percent_on": {"Pt 6s": 49, "Pt 5d": 35, "O 2p": 13}, "rms_radius_Å": 1.4, "without_that_electron_it_is_a": "quartet"}}, "attachment": {"vertical_electron_affinity": {"eV": {"ωB97M-V": 2.09, "PBE0-D3(BJ)": 2.07, "r²SCAN-D4": 2.06, "B2GP-PLYP-D3(BJ)": 2.08, "CCSD(T)": 2.16}, "agreement": "They agree on its sign, and span 0.10 eV (5% of ωB97M-V's).", "of_which_eV": {"spin–orbit": 0.25}}, "adiabatic_electron_affinity": {"eV": {"ωB97M-V": 2.1, "PBE0-D3(BJ)": 2.08, "r²SCAN-D4": 2.08, "B2GP-PLYP-D3(BJ)": 2.04, "CCSD(T)": 2.2}, "agreement": "They agree on its sign, and span 0.16 eV (8% of ωB97M-V's).", "of_which_eV": {"zero-point": 0.0, "spin–orbit": 0.24}}, "anion's_vertical_detachment_energy": {"eV": {"ωB97M-V": 2.17, "PBE0-D3(BJ)": 2.15, "r²SCAN-D4": 2.15, "B2GP-PLYP-D3(BJ)": 2.13, "CCSD(T)": 2.24}, "agreement": "They agree on its sign, and span 0.11 eV (5% of ωB97M-V's).", "of_which_eV": {"spin–orbit": 0.24}}, "the_ion's_relaxation_from_the_neutral's_structure_in_ωB97M-V_eV": -0.02, "the_extra_electron's_orbital_in_the_relaxed_anion_in_ωB97M-V": {"percent_on": {"O 2p": 48, "Pt 5d": 46, "beyond the free atoms' filled and partly filled shells": 6}, "rms_radius_Å": 1.5, "without_that_electron_it_is_a": "triplet"}}, "breaking": {"a_threshold_is": "The least energy that an electron has to bring, for two parts at rest in their lowest forms. An ion can appear later than that, since no barrier or rate of breaking is calculated, and attachment happens only at the molecule's resonances, which aren't calculated either. A negative threshold means that the step gives out energy. To break a bond into neutrals or an ion pair, an electron usually has to excite the molecule first, which can take several eV more than the energy given. Only the breaks that are listed were calculated, and another, such as one within a ligand or the loss of H2 or HX, may need less.", "breaks": [{"parts": [{"species": "Pt", "name": "platinum atom", "spins": {"Pt": "triplet", "Pt⁺": "doublet", "Pt⁻": "doublet"}, "in_ωB97M-V_eV": {"adiabatic ionisation energy": 8.66, "adiabatic electron affinity": 1.74}}, {"species": "O", "name": "oxygen atom", "spins": {"O": "triplet", "O⁺": "quartet", "O⁻": "doublet"}, "in_ωB97M-V_eV": {"adiabatic ionisation energy": 13.79, "adiabatic electron affinity": 1.47}}], "thresholds": [{"bond dissociation energy at 0 K": "PtO → Pt + O", "eV": {"ωB97M-V": 3.67, "PBE0-D3(BJ)": 3.92, "r²SCAN-D4": 4.62, "B2GP-PLYP-D3(BJ)": 4.08, "CCSD(T)": 4.04}, "agreement": "They agree on its sign, and span 0.95 eV (26% of ωB97M-V's).", "of_which_eV": {"zero-point": -0.05, "spin–orbit": -0.13}}, {"dissociative ionisation": "e⁻ + PtO → Pt⁺ + O + 2 e⁻", "eV": {"ωB97M-V": 12.33, "PBE0-D3(BJ)": 12.9, "r²SCAN-D4": 13.81, "B2GP-PLYP-D3(BJ)": 13.0, "CCSD(T)": 12.9}, "agreement": "They agree on its sign, and span 1.48 eV (12% of ωB97M-V's).", "of_which_eV": {"zero-point": -0.05, "spin–orbit": -0.24}, "dissociation_energy_of_PtO⁺_into_these_in_ωB97M-V_eV": 2.7}, {"dissociative ionisation": "e⁻ + PtO → Pt + O⁺ + 2 e⁻", "eV": {"ωB97M-V": 17.46, "PBE0-D3(BJ)": 17.75, "r²SCAN-D4": 18.31, "B2GP-PLYP-D3(BJ)": 17.72, "CCSD(T)": 17.54}, "agreement": "They agree on its sign, and span 0.85 eV (5% of ωB97M-V's).", "of_which_eV": {"zero-point": -0.05, "spin–orbit": -0.13}, "dissociation_energy_of_PtO⁺_into_these_in_ωB97M-V_eV": 7.83}, {"dissociative attachment": "e⁻ + PtO → Pt⁻ + O", "eV": {"ωB97M-V": 1.93, "PBE0-D3(BJ)": 2.02, "r²SCAN-D4": 2.54, "B2GP-PLYP-D3(BJ)": 2.1, "CCSD(T)": 1.91}, "agreement": "They agree on its sign, and span 0.63 eV (33% of ωB97M-V's).", "of_which_eV": {"zero-point": -0.05, "spin–orbit": -0.17}, "dissociation_energy_of_PtO⁻_into_these_in_ωB97M-V_eV": 4.03}, {"dissociative attachment": "e⁻ + PtO → Pt + O⁻", "eV": {"ωB97M-V": 2.2, "PBE0-D3(BJ)": 2.55, "r²SCAN-D4": 3.13, "B2GP-PLYP-D3(BJ)": 2.7, "CCSD(T)": 2.64}, "agreement": "They agree on its sign, and span 0.93 eV (42% of ωB97M-V's).", "of_which_eV": {"zero-point": -0.05, "spin–orbit": -0.13}, "dissociation_energy_of_PtO⁻_into_these_in_ωB97M-V_eV": 4.3}, {"ion pair": "e⁻ + PtO → Pt⁺ + O⁻ + e⁻", "eV": {"ωB97M-V": 10.87, "PBE0-D3(BJ)": 11.54, "r²SCAN-D4": 12.32, "B2GP-PLYP-D3(BJ)": 11.62, "CCSD(T)": 11.5}, "agreement": "They agree on its sign, and span 1.45 eV (13% of ωB97M-V's).", "of_which_eV": {"zero-point": -0.05, "spin–orbit": -0.24}}]}], "notes": ["In ωB97M-V the lowest dissociative ionisation here is e⁻ + PtO → Pt⁺ + O + 2 e⁻, at 12.33 eV. It's the lowest in the other methods too.", "In ωB97M-V the lowest dissociative attachment here is e⁻ + PtO → Pt⁻ + O, at 1.93 eV. It's the lowest in the other methods too."]}, "structures": [{"species": "PtO", "spin": "triplet", "⟨S²⟩_in_ωB97M-V": 2.02, "spins_relaxed": ["singlet", "triplet", "quintet"], "electronic_energies_of_other_low_spins_over_this_one_eV": {"singlet": {"ωB97M-V": 0.37, "PBE0-D3(BJ)": 0.33, "r²SCAN-D4": 0.31, "B2GP-PLYP-D3(BJ)": 0.29, "note": "This is a mixture of spins (⟨S²⟩ is 1.01 in ωB97M-V), so the pure singlet's gap may differ much. It's probably about twice as large."}}, "starts_relaxed": {"by the learned potential": 26, "by DFT": 9}, "in_ωB97X-D3(BJ)": {"parts": [{"part": "Pt", "count": 1, "Hirshfeld_charge_e": 0.2, "Hirshfeld_spin": 1.05}, {"part": "O", "count": 1, "distances_Å": {"Pt–O": 1.723}, "Hirshfeld_charge_e": -0.2, "Hirshfeld_spin": 0.95}], "zero_point_energy_eV": 0.054, "harmonic_wavenumbers_cm⁻¹": "874", "atoms_Å": "Pt 0.000 0.000 0.000; O -0.880 -1.440 -0.348"}}, {"species": "PtO⁺", "spin": "quartet", "⟨S²⟩_in_ωB97M-V": 3.77, "spins_relaxed": ["doublet", "quartet"], "electronic_energies_of_other_low_spins_over_this_one_eV": {"doublet": {"ωB97M-V": 0.3, "PBE0-D3(BJ)": 0.25, "r²SCAN-D4": 0.15, "B2GP-PLYP-D3(BJ)": 0.31, "note": "This is a mixture of spins (⟨S²⟩ is 1.77 in ωB97M-V), so the pure doublet's gap may differ much."}}, "starts_relaxed": {"by DFT": 8}, "in_ωB97X-D3(BJ)": {"parts": [{"part": "Pt", "count": 1, "Hirshfeld_charge_e": 0.96, "Hirshfeld_spin": 1.67}, {"part": "O", "count": 1, "distances_Å": {"Pt–O": 1.73}, "Hirshfeld_charge_e": 0.04, "Hirshfeld_spin": 1.33}], "zero_point_energy_eV": 0.051, "harmonic_wavenumbers_cm⁻¹": "822", "atoms_Å": "Pt 0.000 0.000 0.000; O -0.885 -1.445 -0.347"}}, {"species": "PtO⁻", "spin": "doublet", "⟨S²⟩_in_ωB97M-V": 0.76, "spins_relaxed": ["doublet", "quartet"], "electronic_energies_of_other_low_spins_over_this_one_eV": {"quartet": {"ωB97M-V": 0.32, "PBE0-D3(BJ)": 0.28, "r²SCAN-D4": 0.25, "B2GP-PLYP-D3(BJ)": 0.27}}, "starts_relaxed": {"by DFT": 8}, "in_ωB97X-D3(BJ)": {"parts": [{"part": "Pt", "count": 1, "Hirshfeld_charge_e": -0.5, "Hirshfeld_spin": 0.53}, {"part": "O", "count": 1, "distances_Å": {"Pt–O": 1.768}, "Hirshfeld_charge_e": -0.5, "Hirshfeld_spin": 0.47}], "zero_point_energy_eV": 0.051, "harmonic_wavenumbers_cm⁻¹": "819", "atoms_Å": "Pt 0.000 0.000 0.000; O -0.949 -1.441 -0.386"}}], "notes_on_the_results": {"doubts": ["ωB97M-V's adiabatic ionisation energy is 0.37 eV (4%) below the measured value that our check had for this molecule. CCSD(T) is within 0.07 eV of it.", "ωB97M-V is 0.64 eV from CCSD(T) for e⁻ + PtO → Pt⁺ + O⁻ + e⁻ (and over 0.35 eV for 3 more thresholds), so the main value is unsure.", "CCSD(T) is unsure, since its triples move it by 0.75 eV for e⁻ + PtO → Pt⁺ + O + 2 e⁻ (and over 0.6 eV for 2 more thresholds).", "The spin–orbit shift, which is only rough for a transition metal's ions, is 0.25 eV for the vertical electron affinity (and over 0.1 eV for the adiabatic electron affinity, the anion's vertical detachment energy and 6 thresholds).", "The singlet of Pt lies too close to its triplet to be sure of its spin."]}, "run_times": ["search over shapes, conformers and spins, with the learned potential OrbMol-v2 (2 atoms): 13 s on 4 vCPUs (AMD EPYC).", "ωB97X-D3(BJ) relaxations of a neutral species, with its vibrations, and its single points in four functionals and with spin–orbit coupling, and its ions at that structure, its Hartree–Fock orbitals and its dipole in small fields, in PySCF, 3 runs (1 to 2 atoms): 36 to 441 s each on 4 vCPUs (AMD EPYC).", "CCSD(T) in a quadruple-zeta basis, in PySCF, 3 runs (2 atoms): 80 to 167 s each on 8 vCPUs (AMD EPYC).", "ωB97X-D3(BJ) relaxations of a cation, with its vibrations, and its single points in four functionals and with spin–orbit coupling, in PySCF, 3 runs (1 to 2 atoms): 7 to 134 s each on 4 vCPUs (AMD EPYC).", "ωB97X-D3(BJ) relaxations of an anion, with its vibrations, and its single points in four functionals and with spin–orbit coupling, in PySCF, 3 runs (1 to 2 atoms): 10 to 353 s each on 4 vCPUs (AMD EPYC).", "CCSD(T) in a quadruple-zeta basis, in PySCF, 6 runs (1 atoms): 5 to 94 s each on 4 vCPUs (AMD EPYC)."]}